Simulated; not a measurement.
{"formula": "CuPd3O8", "space_group": "C2/m", "property": "magnetic ordering temperature, exchange couplings and magnons", "method": {"name": "r²SCAN+rVV10 fit to collinear orders' energies, with a classical Monte Carlo", "program": "The DFT code and UppASD 6.0.2", "known_error": "Our tests had too few crystals with such spins to give its error."}, "notes": ["These values belong to the calculated collinear order, which may well not be the real one, and another order would have others.", "The couplings are from the energies of collinear orders, with the relaxed crystal held. 14 runs were made, in cells of up to 48 atoms. The k-meshes have 36 to 72 points.", "This fit gave KCuF₃ five times its measured temperature, so with spins on Cu its temperatures may be far too high.", "The model leaves out anisotropy, which can hold a collinear order against a small gain.", "The Curie–Weiss temperature is much rougher than an ordering temperature, and can have the wrong sign where couplings compete.", "A coupling's neighbours are the number of such pairs that an atom of its first site has, on average.", "With the same couplings, quantum spins S would have mean-field and Curie–Weiss temperatures (S + 1)/S times as large as these classical ones.", "The remaining notes are on the crystal's structure and ground state.", "r²SCAN binds monovalent Cu in oxides too weakly against divalent Cu and the metal, by about 0.1 eV for each Cu atom in our test against measurement. So it makes Cu₂O unstable against CuO and Cu, though the real one is stable.", "Without a U, the gap in r²SCAN+rVV10 of a compound with moments on an open d shell can be several times too narrow.", "r²SCAN+rVV10 can choose the wrong magnetic order, or give one to a crystal that really has none."], "caution": "Some of these results are doubtful; see the notes after them.", "structure": {"cell": {"a": 9.162, "b": 5.986, "c": 5.499, "beta": 118.03}, "sites": [["Cu", "2a", 0, 0, 0], ["Pd", "2b", 0, 0.5, 0], ["Pd", "4f", 0.25, 0.25, 0.5], ["O", "4i", 0.2534, 0, 0.2646], ["O", "4i", 0.2568, 0, 0.7455], ["O", "8j", 0.0091, 0.2369, 0.2352]], "relaxed_in": "r²SCAN+rVV10", "starting_structure": "a calculated one from the Alexandria database"}, "values": {"neel_temperature_K": null, "mean_field_temperature_K": null, "curie_weiss_temperature_K": -78, "model_keeps_the_order": false, "magnon_bandwidth_meV": null, "mean_spins_with_what_they_induce_μB": {"Cu": 1.0}, "chief_couplings": [{"pair": "Cu–Cu", "distance_Å": 5.47, "neighbours": 4, "spins": "parallel", "J_meV": -0.81}, {"pair": "Cu–Cu", "distance_Å": 5.5, "neighbours": 2, "spins": "opposed", "J_meV": -0.35}, {"pair": "Cu–Cu", "distance_Å": 5.99, "neighbours": 2, "spins": "parallel", "J_meV": -2.33}, {"pair": "Cu–Cu", "distance_Å": 6.04, "neighbours": 4, "spins": "opposed", "J_meV": -2.91}]}, "ground_state": {"method": "r²SCAN+rVV10", "program": "dft", "energy_above_hull_meV_per_atom": 122, "magnetic_order": "antiferromagnetic"}, "notes_on_the_results": {"notes": ["They are fitted to E = −Σ J e·e over pairs of unit vectors, so a positive J favours parallel spins. There are 5 couplings, out to 8.1 Å, which take in those of longer bonds. Of the couplings, 1 is too small to tell from none, and taken as none. The fit misses the energies by 0.20 meV per spin, where those energies span 15 meV per spin. So large a misfit could hide weak couplings that matter, so the results are rough. One of the orders lies 2.5 meV per spin below the calculated order.", "All of one atom's couplings add up to: Cu +4.40 meV. In such a sum each counts as positive where it favours this order. In the model, parallel spins lie 12 meV per spin above this order, with the structure held.", "Cooled in UppASD, the model ends in a spiral or canted state, 2.7 meV per spin below this order. That gain is 55.5% of the cooled state's energy. In that state the Cu–Cu pairs at 5.47 Å that are parallel in this order have a mean cosine of −0.79, and the Cu–Cu pairs at 5.99 Å that are parallel in this order have a mean cosine of +0.24.", "In a classical Monte Carlo (UppASD) the cooled state orders at 19 K, against 38 K in mean field. Since that state isn't the collinear order that was calculated, neither of its temperatures is given as a value.", "The remaining notes are on the crystal's structure and ground state.", "The crystal's relaxation began in space group R-3m with 12 atoms in the primitive cell, and didn't keep that symmetry.", "Against the structure on which the magnetic orders were first compared, the lowest one's relaxation shifts atoms by up to 0.12 Å."]}, "run_times": {"this_property": ["r²SCAN+rVV10 single point, 14 runs (spin-polarised): from 9 s (24 atoms, 72 k-points) to 81 s (48 atoms, 36 k-points) on 16 vCPUs, summing to 5.7 min.", "UppASD, classical Heisenberg Monte Carlo temperature scan with the model's ground state (2 spins and 12 couplings per cell, supercells of some thousands of spins): 58 s on 16 vCPUs (Intel Xeon).", "Together these used 1.8 vCPU-hours."]}}